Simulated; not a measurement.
{"formula": "BaMnFeAs2", "space_group": "I-4m2", "property": "magnetic ground state among collinear orders", "method": {"name": "r²SCAN", "program": "dft", "known_error": "On insulators without a U in our tests, it told rightly whether a magnet has a net moment or is an antiferromagnet in 124 of 135, missed measured ordered moments by 0.4 μB on average, and gave an order to 9 of 22 that really have none. Its competing phases and elements may have used any of our builds. Put on one zero, their energies agreed within 0.13 meV per atom in nine of ten, but about one magnetic run in fifty ended in another state."}, "notes": ["The moments are spins alone, and a site's is that within a sphere whose radius is about 0.4 of its atom's shortest bond.", "r²SCAN puts the magnetic metals Cr, Fe and Co too low in energy beside many of their compounds, so one that has been made can seem unstable, most of all where that element is among its competing phases.", "r²SCAN's large moments can open a gap in a chalcogenide or pnictide of Fe, Co or Ni that is really a metal, as FeSe is, though a real gap may also be over twice as wide."], "caution": "Some of these results are doubtful; see the notes after them.", "values": {"magnetic_order": "antiferromagnetic", "kind_of_order_is_decided_in_this_method": true, "net_moment_μB_per_formula_unit": 0.0, "site_moments_μB": {"Mn": [3.65, -3.65], "Fe": [3.03, -3.03], "As": [0.06, -0.06, 0.0]}, "list_of_orders": [{"order": "the ground state's order (spins opposed in 3/4 of the Fe–Mn pairs at 2.88 Å and half at 6.75 Å)", "energy_meV_per_magnetic_atom": -285}, {"order": "Fe opposed to Mn (spins opposed in all of the Fe–Mn pairs at 2.88 Å and all at 6.75 Å)", "energy_meV_per_magnetic_atom": -271}, {"order": "spins opposed in all of the Fe–Mn pairs at 2.88 Å and none at 6.75 Å", "energy_meV_per_magnetic_atom": -259}, {"order": "spins opposed in half of the Fe–Mn pairs at 2.88 Å and none at 6.75 Å", "energy_meV_per_magnetic_atom": -230}, {"order": "parallel spins", "energy_meV_per_magnetic_atom": 0}]}, "structure": {"cell": {"a": 4.07, "c": 13.501}, "sites": [["Ba", "2a", 0, 0, 0], ["Mn", "2c", 0, 0.5, 0.25], ["Fe", "2d", 0, 0.5, 0.75], ["As", "4e", 0, 0, 0.3573]], "relaxed_in": "r²SCAN", "starting_structure": "a calculated one from the Open Quantum Materials Database"}, "ground_state": {"method": "r²SCAN", "program": "dft", "energy_above_hull_meV_per_atom": 40}, "notes_on_the_results": {"notes": ["By their coarse meshes of k-points, the list's energies can be several meV off.", "Spins are opposed in 3/4 of the Fe–Mn pairs at 2.88 Å and in half of the Fe–Fe pairs at 4.07 Å.", "This is the lowest state found from 18 collinear starts. The list's distances and energies, per Mn or Fe atom, are from rougher runs with fewer k-points, on one structure close to the final one. With the two compared states relaxed and with the full k-points, this state lies 289 meV per Mn or Fe atom below parallel spins. The list leaves out further states, from −211 up.", "In its magnetic order, a distortion strains the crystal by up to 1.2% and shifts atoms by up to 0.09 Å, which is averaged out in the structure that is given."]}}